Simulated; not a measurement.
{"formula": "YFePoO6", "space_group": "P-31c", "property": "relaxed structure and formation energy", "method": {"name": "r²SCAN+U (U = 2.5 eV on Fe)", "program": "our DFT code", "known_error": "On oxides and halides with a U in our tests, it missed measured formation enthalpies by 0.03 eV per atom and volumes by 1% on average."}, "notes": ["DFT took every step of the relaxation. No distortion of lower symmetry was looked for, except any that an order of spins or orbitals brings, so the crystal may be unstable against one.", "The values with spin–orbit coupling rest on a further run, with no atom moved and the spins started along c. All the others leave it out. In our tests on six compounds, our DFT code and VASP differed by 0.01 eV per atom on average in the coupling's effect on the formation energy.", "The hull is built from a list of measured and predicted phases of these elements, in the same method. Most of those were relaxed by a learned potential and then loosely by DFT, which in a few left the potential's cell as it was.", "The energies of the metals with a U, and of O₂, F₂ and Cl₂, each have a shift that is fitted to measured formation enthalpies.", "The density takes Po's mass number as 209.", "Our list of phases has no other structure of this formula, so none was compared.", "Nearly all the compounds of Po from which the hull is built are copies of like elements' compounds, so a missing competing phase is likelier than usual.", "Polonium has no stable isotope, so this crystal is radioactive.", "Its gap is called direct or indirect in the zone of the magnetic cell, which is twice as large as the crystal's primitive cell and folds its bands.", "In our tests on oxides, the gap in r²SCAN with a U missed measured ones by 0.5 eV on average, and was about as often too wide as too narrow.", "r²SCAN+U can choose the wrong magnetic order, or give one to a crystal that really has none."], "structure": {"cell": {"a": 5.285, "c": 9.776}, "sites": [["Y", "2b", 0, 0, 0], ["Fe", "2c", "1/3", "2/3", 0.25], ["Po", "2d", "2/3", "1/3", 0.25], ["O", "12i", -0.0018, 0.3551, 0.6363]], "relaxed_in": "r²SCAN+U (U = 2.5 eV on Fe)", "before_relaxation": {"source": "a guess, made by putting other elements into another crystal's structure, with its cell estimated from like compounds, by learned potentials and a fit to DFT's volumes", "left_out_as_compressed": true, "compared_with": "the relaxed cell, which is over 3% larger"}}, "values": {"formation_energy_eV_per_atom": -1.938, "energy_above_hull_meV_per_atom": 56, "band_gap_eV": 1.79, "gap_is_direct": false, "least_direct_gap_eV": 1.9, "density_g_per_cm3": 6.32, "volume_Å3_per_atom": 13.14, "magnetic_order": "antiferromagnetic", "kind_of_order_is_decided_in_this_method": true, "net_moment_μB_per_formula_unit": 0.0, "formation_energy_with_spin_orbit_eV_per_atom": -1.858, "band_gap_with_spin_orbit_eV": 1.82, "dimensions_of_bonding": 3, "is_polar": false, "nearest_neighbours_Å": {"Fe–O": 2.03, "Po–O": 2.04, "Y–O": 2.31}, "neighbours": {"Y": "6 O at 2.31 Å [YO₆ octahedron]", "Fe": "6 O at 2.03 Å [FeO₆ octahedron, angles 83 to 93°]", "Po": "6 O at 2.04 Å [PoO₆ octahedron, angles 83 to 93°]", "O": "1 Fe at 2.03 Å, 1 Po at 2.04 Å (Fe–O–Po 97°) and 1 Y at 2.31 Å"}, "shortest_distances_of_other_pairs_Å": {"Fe–Po": 3.05, "Y–Fe": 3.91, "Y–Po": 3.91}, "lowest_mixture_of_other_formulas": [{"formula": "Y6PoO12", "space_group": "R-3", "share_of_atoms": 0.352, "formation_energy_eV_per_atom": -3.387, "structure_is_by_analogy": true}, {"formula": "Fe2O3", "space_group": "R-3c", "share_of_atoms": 0.278, "formation_energy_eV_per_atom": -1.703, "structure_is_from": "the Materials Project"}, {"formula": "PoO2", "space_group": "Pbca", "share_of_atoms": 0.278, "formation_energy_eV_per_atom": -1.189, "structure_is_by_analogy": true}, {"formula": "O2", "share_of_atoms": 0.093}], "energy_above_that_mixture_meV_per_atom": 56}, "notes_on_the_results": {"notes": ["Through its 6 O, Y shares corners with 6 Fe and 6 Po. Through its 6 O, Fe shares edges with 3 Po, and corners with 6 Y. Through its 6 O, Po shares edges with 3 Fe, and corners with 6 Y.", "The formation energy is relative to hcp Y (ferromagnetic in r²SCAN, unlike the real metal; the moments lower that metal by about 40 meV per Y atom), Fe's fitted energy, simple cubic Po and O₂'s fitted energy.", "The PoO₂ in the mixture lies 73 meV per atom below a measured form, which is in space group Fm-3m (COD 1534201).", "The relaxed crystal is itself among the listed phases, one built by analogy with a form of LaFeTeO₆.", "Occupations of the d shells' natural orbitals, out of 1 for each spin, with U = 2.5 eV on Fe: Fe, majority 1.00 × 2, 0.99 × 3 and minority 0.26 × 2, 0.08 × 3."]}, "run_times": {"relaxation_and_ground_state": ["Our DFT code, r²SCAN+U single point, 6 runs: from 11 s (18 atoms, 32 k-points, light settings) to 57 s (36 atoms, 16 k-points, spin-polarised, light settings) on 4 vCPUs, summing to 3.2 min.", "Our DFT code, r²SCAN+U single point, 6 runs (spin-polarised): from 13 s (36 atoms, 16 k-points, light settings) to 83 s (36 atoms, 96 k-points) on 16 vCPUs (Intel Xeon), summing to 2.6 min.", "Our DFT code, r²SCAN+U relaxation, 3 runs (18 atoms, spin-polarised): from 33 s (108 k-points, 2 steps) to 61 s (48 k-points, 8 steps) on 16 vCPUs (Intel Xeon), summing to 2.3 min.", "Our DFT code, r²SCAN+U search for the lowest filling of the orbitals (18 atoms, 12 k-points, spin-polarised, light settings): 4.9 min on 4 vCPUs (Intel Xeon).", "Our DFT code, r²SCAN+U single point with band energies, 3 runs (36 atoms, spin-polarised): from 31 s (16 k-points, bands at 14 k-points) to 2.4 min (96 k-points, bands at 75 k-points) on 16 vCPUs, summing to 3.5 min.", "Our DFT code, r²SCAN+U+SOC single point with band energies (36 atoms, 16 k-points, bands at 14 k-points): 6.4 min on 16 vCPUs (Intel Xeon).", "Together these used 4.5 vCPU-hours."]}}